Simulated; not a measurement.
{"formula": "Cs2VAs2", "space_group": "Ibam", "property": "electric field gradients and quadrupole couplings", "method": {"name": "r²SCAN+rVV10", "program": "dft", "known_error": "In our tests on 74 crystals, none a known magnet or with a U, 83 quadrupole couplings lay typically 10% from the measured ones, but small ones can be far off, and in four salts with nearly degenerate d orbitals Fe's Mössbauer splittings were mostly 1.6 to 3 times too large."}, "notes": ["The gradients are for atoms at rest. Vzz is the tensor's principal value of largest size. A coupling is the size of eQVzz/h, for the isotope's tabulated quadrupole moment Q (Stone, IAEA, INDC(NDS)-0833, 2021).", "The gradients are those of the magnetic state, whose order, uneven filling of the orbitals or slight distortion can give a site a gradient or an asymmetry that the structure's symmetry forbids. Where it makes a site's atoms differ, the largest is given. An NQR line leaves out the hyperfine field of that order, which would split it.", "The remaining notes are on the crystal's structure and ground state.", "r²SCAN+rVV10 can choose the wrong magnetic order, or give one to a crystal that really has none."], "caution": "The crystal's structure or ground state is in some doubt; see the notes after the results.", "values": {"sites": {"Cs": {"Vzz_1e21_V_per_m2": -5.93, "asymmetry": 0.03, "isotope": "133Cs", "quadrupole_coupling_size_MHz": 0.492, "highest_NQR_line_MHz": 0.105}, "V": {"Vzz_1e21_V_per_m2": -2.73, "asymmetry": 0.21, "isotope": "51V", "quadrupole_coupling_size_MHz": 3.43, "highest_NQR_line_MHz": 0.731}, "As": {"Vzz_1e21_V_per_m2": 13.6, "asymmetry": 0.45, "Vzz_axis": "at 90° to its shortest bond (to V)", "isotope": "75As", "quadrupole_coupling_size_MHz": 102, "highest_NQR_line_MHz": 52.9}}}, "structure": {"cell": {"a": 7.743, "b": 14.404, "c": 6.321}, "sites": [["Cs", "8j", 0.1505, 0.3455, 0], ["V", "4a", 0, 0, 0.25], ["As", "8j", 0.1668, 0.0899, 0]], "relaxed_in": "r²SCAN+rVV10", "starting_structure": "a calculated one from the Open Quantum Materials Database"}, "ground_state": {"method": "r²SCAN+rVV10", "program": "dft", "energy_above_hull_meV_per_atom": 0, "magnetic_order": "antiferromagnetic", "kind_of_order_is_decided_in_this_method": false}, "notes_on_the_results": {"notes": ["By Löwdin's projections, As's p orbital along the axis of Vzz holds 1.24 electrons, and the two across it 1.31 each on average. These counts move charge from anions to cations, so they compare only between sites with like neighbours, and to about 0.03 electron. In our tests an imbalance of under 0.2 electron followed the gradient poorly.", "The remaining notes are on the crystal's structure and ground state.", "The magnetic order is undecided, since the lowest states are too close to rank with confidence.", "Calculated moments can open a gap as narrow as this crystal's in one that is really a metal, as r²SCAN's do in TaSe₂, though a real gap may also be wider."]}, "run_times": {"this_property": ["r²SCAN+rVV10 single point with electric field gradients (20 atoms, 128 k-points, spin-polarised): 56 s on 16 vCPUs (AMD EPYC).", "r²SCAN+rVV10 single point (20 atoms, 128 k-points, spin-polarised): 71 s on 16 vCPUs (AMD EPYC).", "Together these used 34 vCPU-minutes."]}}